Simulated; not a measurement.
{"material": "amorphous Sc₀.₈Zr₀.₂O₁.₆ on 4H-SiC", "family": "amorphous insulators on GaN and silicon carbide", "design": {"channel": "4H-SiC", "host": "Sc", "guest": "Zr", "share": 0.2, "nitrogen": 0}, "what": "one periodic stack of amorphous Sc₀.₈Zr₀.₂O₁.₆ and 4H-SiC(0001), with two interfaces", "formula": "Sc32Zr8C120H24O76Si120", "method": "Quenched from the melt with the learned potential PET-MAD, and partly relaxed in r²SCAN with the channel's inner planes held. The barriers use this stack's line-up, HSE06 edges for the channel, and dielectric-dependent PBE0 edges for the vibrating glass. The channel is two mirrored halves, whose backs are capped with hydrogen and face each other across a gap.", "check_against_measurements": {"summary": "Barriers for holes were compared with 18 photoemission values from three groups, mostly of simple oxides on GaN. A change of insulator within one group's values was 0.63 eV off, against 1.03 eV for predicting no change, but among the metal oxides alone it was hardly better than predicting no change. Barriers for electrons failed the same check (1.6 eV off, no better than no change), and oxynitrides, the interface's own dipole and the other properties are unchecked.", "properties": {"barrier for holes": {"bar": "missed, with an error in a change of 0.63 eV, where 0.5 was allowed and predicting no change gives 1.03", "least_change_taken_as_resolved": "0.65 eV"}}, "failed": {"barrier for electrons": "an error in a change of 1.63 eV, against a bar of 0.50 and 1.60 for predicting no change"}}, "known_limit": "Against 12 measured cases on GaN and SiC, ten of this method's conduction edges were within about 0.8 eV, as often high as low. MgO's was about 3 eV too low, and that of an oxide of Al and Ti 1.5 eV too high. So a change in the barrier for electrons between insulators was no better than predicting none.", "caveats": ["By our own rule, a cell is partly crystallised if its cations' strongest Bragg peak is over half a perfect crystal's. Glassy ones have 0.15 to 0.4 of it, and some lie between.", "The hybrid's gaps of these glasses can miss those of real films by about 2 eV either way. Silica's is 9.9 eV against a measured 8.9 (Afanas'ev and Stesmans, 2000), and MgO's barriers on GaN are 2.3 eV for holes and 0.1 for electrons, against a measured 1.2 and 2.8 (Supardan and colleagues, 2019)."], "quench_ps": 13.8, "partly_crystallised": false, "strongest_bragg_peak_of_the_cations": 0.222, "barriers_ev": {"electrons": 0.178, "holes": 2.434}, "r2scan_gap_at_one_k_point_ev": 2.514, "largest_force_left_ev_angstrom": 0.146, "structure_from_learned_potential": {"lattice_angstrom": [[9.228, 5.328, 0.0], [-9.228, 5.328, 0.0], [0.0, 0.0, 45.92]], "sites_fractional": [["Si", 0.0015, 0.5013, 0.5973], ["Si", 0.1662, 0.8325, 0.5975], ["Si", 0.0023, 0.004, 0.5982], ["Si", 0.169, 0.3364, 0.5971], ["Si", 0.3352, 0.673, 0.597], ["Si", 0.3344, 0.1714, 0.5986], ["Si", 0.5, 0.5035, 0.5958], ["Si", 0.6673, 0.8352, 0.5965], ["Si", 0.505, 0.0034, 0.5964], ["Si", 0.6698, 0.3344, 0.5986], ["Si", 0.8317, 0.6658, 0.5982], ["Si", 0.8368, 0.1671, 0.5953], ["C", 0.1669, 0.6686, 0.5831], ["C", 0.3342, 0.0024, 0.5849], ["C", 0.1686, 0.1691, 0.5835], ["C", 0.3331, 0.5035, 0.5833], ["C", 0.5018, 0.8365, 0.5825], ["C", 0.5017, 0.3348, 0.5843], ["C", 0.6683, 0.6679, 0.583], ["C", 0.8363, 0.0006, 0.583], ["C", 0.6699, 0.1694, 0.5829], ["C", 0.8338, 0.5012, 0.5838], ["C", 0.9998, 0.8347, 0.5846], ["C", 0.0028, 0.3355, 0.5832], ["Si", 0.1665, 0.6671, 0.5421], ["Si", 0.3332, 0.0004, 0.5427], ["Si", 0.167, 0.167, 0.5423], ["Si", 0.333, 0.5006, 0.5421], ["Si", 0.5002, 0.8338, 0.5418], ["Si", 0.5003, 0.3332, 0.5426], ["Si", 0.6672, 0.6668, 0.542], ["Si", 0.834, 0.9999, 0.542], ["Si", 0.6672, 0.1673, 0.542], ["Si", 0.8331, 0.5002, 0.5425], ["Si", 0.9996, 0.8334, 0.5427], ["Si", 0.0007, 0.3339, 0.542], ["C", 0.1667, 0.5, 0.5284], ["C", 0.3333, 0.8333, 0.5284], ["C", 0.1667, 1.0, 0.5284], ["C", 0.3333, 0.3333, 0.5284], ["C", 0.5, 0.6667, 0.5284], ["C", 0.5, 0.1667, 0.5284], ["C", 0.6667, 0.5, 0.5284], ["C", 0.8333, 0.8333, 0.5284], ["C", 0.6667, 1.0, 0.5284], ["C", 0.8333, 0.3333, 0.5284], ["C", 0.0, 0.6667, 0.5284], ["C", 0.0, 0.1667, 0.5284], ["Si", 0.1667, 0.5, 0.4871], ["Si", 0.3333, 0.8333, 0.4871], ["Si", 0.1667, 1.0, 0.4871], ["Si", 0.3333, 0.3333, 0.4871], ["Si", 0.5, 0.6667, 0.4871], ["Si", 0.5, 0.1667, 0.4871], ["Si", 0.6667, 0.5, 0.4871], ["Si", 0.8333, 0.8333, 0.4871], ["Si", 0.6667, 1.0, 0.4871], ["Si", 0.8333, 0.3333, 0.4871], ["Si", 0.0, 0.6667, 0.4871], ["Si", 0.0, 0.1667, 0.4871], ["C", 0.1667, 0.6667, 0.4734], ["C", 0.3333, 0.0, 0.4734], ["C", 0.1667, 0.1667, 0.4734], ["C", 0.3333, 0.5, 0.4734], ["C", 0.5, 0.8333, 0.4734], ["C", 0.5, 0.3333, 0.4734], ["C", 0.6667, 0.6667, 0.4734], ["C", 0.8333, 0.0, 0.4734], ["C", 0.6667, 0.1667, 0.4734], ["C", 0.8333, 0.5, 0.4734], ["C", 0.0, 0.8333, 0.4734], ["C", 0.0, 0.3333, 0.4734], ["Si", 0.1667, 0.6667, 0.4323], ["Si", 0.3333, 0.0, 0.4323], ["Si", 0.1667, 0.1667, 0.4323], ["Si", 0.3333, 0.5, 0.4323], ["Si", 0.5, 0.8333, 0.4323], ["Si", 0.5, 0.3333, 0.4323], ["Si", 0.6667, 0.6667, 0.4323], ["Si", 0.8333, 0.0, 0.4323], ["Si", 0.6667, 0.1667, 0.4323], ["Si", 0.8333, 0.5, 0.4323], ["Si", 0.0, 0.8333, 0.4323], ["Si", 0.0, 0.3333, 0.4323], ["C", 1.0, 0.5, 0.4187], ["C", 0.1667, 0.8333, 0.4187], ["C", 0.0, 0.0, 0.4187], ["C", 0.1667, 0.3333, 0.4187], ["C", 0.3333, 0.6667, 0.4187], ["C", 0.3333, 0.1667, 0.4187], ["C", 0.5, 0.5, 0.4187], ["C", 0.6667, 0.8333, 0.4187], ["C", 0.5, 1.0, 0.4187], ["C", 0.6667, 0.3333, 0.4187], ["C", 0.8333, 0.6667, 0.4187], ["C", 0.8333, 0.1667, 0.4187], ["Si", 1.0, 0.5, 0.3775], ["Si", 0.1667, 0.8333, 0.3775], ["Si", 0.0, 0.0, 0.3775], ["Si", 0.1667, 0.3333, 0.3775], ["Si", 0.3333, 0.6667, 0.3775], ["Si", 0.3333, 0.1667, 0.3775], ["Si", 0.5, 0.5, 0.3775], ["Si", 0.6667, 0.8333, 0.3775], ["Si", 0.5, 1.0, 0.3775], ["Si", 0.6667, 0.3333, 0.3775], ["Si", 0.8333, 0.6667, 0.3775], ["Si", 0.8333, 0.1667, 0.3775], ["C", 0.1667, 0.6667, 0.3637], ["C", 0.3333, 0.0, 0.3637], ["C", 0.1667, 0.1667, 0.3637], ["C", 0.3333, 0.5, 0.3637], ["C", 0.5, 0.8333, 0.3637], ["C", 0.5, 0.3333, 0.3637], ["C", 0.6667, 0.6667, 0.3637], ["C", 0.8333, 0.0, 0.3637], ["C", 0.6667, 0.1667, 0.3637], ["C", 0.8333, 0.5, 0.3637], ["C", 0.0, 0.8333, 0.3637], ["C", 0.0, 0.3333, 0.3637], ["H", 0.1667, 0.6667, 0.3404], ["H", 0.3333, 0.0, 0.3404], ["H", 0.1667, 0.1667, 0.3404], ["H", 0.3333, 0.5, 0.3404], ["H", 0.5, 0.8333, 0.3404], ["H", 0.5, 0.3333, 0.3404], ["H", 0.6667, 0.6667, 0.3404], ["H", 0.8333, 0.0, 0.3404], ["H", 0.6667, 0.1667, 0.3404], ["H", 0.8333, 0.5, 0.3404], ["H", 0.0, 0.8333, 0.3404], ["H", 0.0, 0.3333, 0.3404], ["Si", 0.9959, 0.5004, 0.9986], ["Si", 0.1668, 0.8343, 0.0007], ["Si", 0.998, 0.9979, 0.9989], ["Si", 0.1661, 0.3378, 0.9991], ["Si", 0.3349, 0.6699, 0.0015], ["Si", 0.3313, 0.1669, 0.9992], ["Si", 0.497, 0.5025, 0.9997], ["Si", 0.6657, 0.8345, 0.0022], ["Si", 0.5018, 0.0019, 0.0009], ["Si", 0.6648, 0.3368, 0.9991], ["Si", 0.8329, 0.668, 0.9991], ["Si", 0.8344, 0.1695, 0.9998], ["C", 0.1649, 0.6659, 0.0133], ["C", 0.3337, 0.0016, 0.0137], ["C", 0.1647, 0.1683, 0.0124], ["C", 0.333, 0.502, 0.014], ["C", 0.5, 0.8354, 0.0151], ["C", 0.4981, 0.3356, 0.013], ["C", 0.666, 0.6665, 0.0134], ["C", 0.8336, 0.0017, 0.0139], ["C", 0.667, 0.1708, 0.0132], ["C", 0.8314, 0.5016, 0.0132], ["C", 0.9989, 0.8323, 0.0136], ["C", 0.9998, 0.3363, 0.0131], ["Si", 0.1658, 0.6661, 0.0547], ["Si", 0.3334, 0.0005, 0.0548], ["Si", 0.1662, 0.167, 0.0541], ["Si", 0.3333, 0.5, 0.0549], ["Si", 0.4999, 0.8338, 0.0556], ["Si", 0.4997, 0.3338, 0.0544], ["Si", 0.6667, 0.6661, 0.0548], ["Si", 0.8339, 0.0006, 0.0548], ["Si", 0.6668, 0.1678, 0.0546], ["Si", 0.833, 0.5003, 0.0544], ["Si", 0.9995, 0.8329, 0.0546], ["Si", 0.0, 0.334, 0.0544], ["C", 0.1667, 0.5, 0.0684], ["C", 0.3333, 0.8333, 0.0684], ["C", 0.1667, 1.0, 0.0684], ["C", 0.3333, 0.3333, 0.0684], ["C", 0.5, 0.6667, 0.0684], ["C", 0.5, 0.1667, 0.0684], ["C", 0.6667, 0.5, 0.0684], ["C", 0.8333, 0.8333, 0.0684], ["C", 0.6667, 1.0, 0.0684], ["C", 0.8333, 0.3333, 0.0684], ["C", 0.0, 0.6667, 0.0684], ["C", 0.0, 0.1667, 0.0684], ["Si", 0.1667, 0.5, 0.1097], ["Si", 0.3333, 0.8333, 0.1097], ["Si", 0.1667, 1.0, 0.1097], ["Si", 0.3333, 0.3333, 0.1097], ["Si", 0.5, 0.6667, 0.1097], ["Si", 0.5, 0.1667, 0.1097], ["Si", 0.6667, 0.5, 0.1097], ["Si", 0.8333, 0.8333, 0.1097], ["Si", 0.6667, 1.0, 0.1097], ["Si", 0.8333, 0.3333, 0.1097], ["Si", 0.0, 0.6667, 0.1097], ["Si", 0.0, 0.1667, 0.1097], ["C", 0.1667, 0.6667, 0.1234], ["C", 0.3333, 0.0, 0.1234], ["C", 0.1667, 0.1667, 0.1234], ["C", 0.3333, 0.5, 0.1234], ["C", 0.5, 0.8333, 0.1234], ["C", 0.5, 0.3333, 0.1234], ["C", 0.6667, 0.6667, 0.1234], ["C", 0.8333, 0.0, 0.1234], ["C", 0.6667, 0.1667, 0.1234], ["C", 0.8333, 0.5, 0.1234], ["C", 0.0, 0.8333, 0.1234], ["C", 0.0, 0.3333, 0.1234], ["Si", 0.1667, 0.6667, 0.1645], ["Si", 0.3333, 0.0, 0.1645], ["Si", 0.1667, 0.1667, 0.1645], ["Si", 0.3333, 0.5, 0.1645], ["Si", 0.5, 0.8333, 0.1645], ["Si", 0.5, 0.3333, 0.1645], ["Si", 0.6667, 0.6667, 0.1645], ["Si", 0.8333, 0.0, 0.1645], ["Si", 0.6667, 0.1667, 0.1645], ["Si", 0.8333, 0.5, 0.1645], ["Si", 0.0, 0.8333, 0.1645], ["Si", 0.0, 0.3333, 0.1645], ["C", 1.0, 0.5, 0.1781], ["C", 0.1667, 0.8333, 0.1781], ["C", 0.0, 0.0, 0.1781], ["C", 0.1667, 0.3333, 0.1781], ["C", 0.3333, 0.6667, 0.1781], ["C", 0.3333, 0.1667, 0.1781], ["C", 0.5, 0.5, 0.1781], ["C", 0.6667, 0.8333, 0.1781], ["C", 0.5, 1.0, 0.1781], ["C", 0.6667, 0.3333, 0.1781], ["C", 0.8333, 0.6667, 0.1781], ["C", 0.8333, 0.1667, 0.1781], ["Si", 1.0, 0.5, 0.2193], ["Si", 0.1667, 0.8333, 0.2193], ["Si", 0.0, 0.0, 0.2193], ["Si", 0.1667, 0.3333, 0.2193], ["Si", 0.3333, 0.6667, 0.2193], ["Si", 0.3333, 0.1667, 0.2193], ["Si", 0.5, 0.5, 0.2193], ["Si", 0.6667, 0.8333, 0.2193], ["Si", 0.5, 1.0, 0.2193], ["Si", 0.6667, 0.3333, 0.2193], ["Si", 0.8333, 0.6667, 0.2193], ["Si", 0.8333, 0.1667, 0.2193], ["C", 0.1667, 0.6667, 0.2331], ["C", 0.3333, 0.0, 0.2331], ["C", 0.1667, 0.1667, 0.2331], ["C", 0.3333, 0.5, 0.2331], ["C", 0.5, 0.8333, 0.2331], ["C", 0.5, 0.3333, 0.2331], ["C", 0.6667, 0.6667, 0.2331], ["C", 0.8333, 0.0, 0.2331], ["C", 0.6667, 0.1667, 0.2331], ["C", 0.8333, 0.5, 0.2331], ["C", 0.0, 0.8333, 0.2331], ["C", 0.0, 0.3333, 0.2331], ["H", 0.1667, 0.6667, 0.2564], ["H", 0.3333, 0.0, 0.2564], ["H", 0.1667, 0.1667, 0.2564], ["H", 0.3333, 0.5, 0.2564], ["H", 0.5, 0.8333, 0.2564], ["H", 0.5, 0.3333, 0.2564], ["H", 0.6667, 0.6667, 0.2564], ["H", 0.8333, 0.0, 0.2564], ["H", 0.6667, 0.1667, 0.2564], ["H", 0.8333, 0.5, 0.2564], ["H", 0.0, 0.8333, 0.2564], ["H", 0.0, 0.3333, 0.2564], ["O", 0.8444, 0.1632, 0.6312], ["O", 0.7657, 0.6359, 0.734], ["O", 0.9755, 0.1897, 0.8092], ["O", 0.9633, 0.5301, 0.7577], ["O", 0.65, 0.5095, 0.9155], ["O", 0.331, 0.3614, 0.9108], ["Sc", 0.3533, 0.3669, 0.66], ["Sc", 0.4793, 0.3219, 0.9383], ["O", 0.3461, 0.0061, 0.6808], ["Sc", 0.2234, 0.2735, 0.7273], ["O", 0.6604, 0.3008, 0.7194], ["O", 0.8264, 0.6662, 0.9624], ["Sc", 0.898, 0.0008, 0.8787], ["O", 0.0499, 0.8155, 0.6881], ["O", 0.3438, 0.68, 0.9656], ["O", 0.6672, 0.5085, 0.8517], ["O", 0.8894, 0.7963, 0.7986], ["Sc", 0.3382, 0.8473, 0.9394], ["O", 0.0071, 0.3011, 0.7461], ["Sc", 0.8618, 0.6383, 0.771], ["Zr", 0.1713, 0.9966, 0.663], ["O", 0.2434, 0.4153, 0.6923], ["O", 0.4939, 0.5088, 0.6315], ["Sc", 0.341, 0.9435, 0.8313], ["Zr", 0.6071, 0.1567, 0.8851], ["Sc", 0.6467, 0.3645, 0.8225], ["O", 0.7459, 0.8865, 0.9113], ["Zr", 0.3699, 0.6074, 0.7139], ["O", 0.6648, 0.8297, 0.6314], ["O", 0.7709, 0.3174, 0.9052], ["Sc", 0.1001, 0.4694, 0.7741], ["O", 0.4912, 0.5096, 0.9629], ["O", 0.5857, 0.0186, 0.6891], ["O", 0.5123, 0.7397, 0.6814], ["O", 0.5254, 0.6561, 0.8539], ["O", 0.5424, 0.7977, 0.7361], ["O", 0.9624, 0.5361, 0.6973], ["O", 0.7101, 0.0545, 0.7835], ["O", 0.9931, 0.9778, 0.9641], ["Zr", 0.5091, 0.4877, 0.8783], ["Sc", 0.1567, 0.7392, 0.886], ["Sc", 0.8734, 0.3548, 0.7187], ["O", 0.2654, 0.7189, 0.6949], ["O", 0.9758, 0.4992, 0.9631], ["O", 0.5199, 0.0108, 0.6322], ["Zr", 0.3011, 0.5181, 0.9349], ["O", 0.9724, 0.6801, 0.911], ["Sc", 0.6727, 0.6926, 0.9368], ["O", 0.6769, 0.5145, 0.7932], ["O", 0.8295, 0.1641, 0.9645], ["O", 0.5385, 0.973, 0.91], ["O", 0.3517, 0.8148, 0.8019], ["O", 0.6746, 0.3222, 0.634], ["Sc", 0.3801, 0.6645, 0.8247], ["Sc", 0.0314, 0.9121, 0.8294], ["O", 0.5087, 0.9901, 0.9652], ["O", 0.0162, 0.0202, 0.6343], ["Sc", 0.7826, 0.1543, 0.823], ["Sc", 0.1882, 0.257, 0.8172], ["O", 0.3389, 0.1704, 0.9638], ["Sc", 0.696, 0.6873, 0.8219], ["O", 0.5347, 0.4845, 0.6865], ["O", 0.0915, 0.1068, 0.851], ["O", 0.5581, 0.745, 0.8], ["O", 0.8257, 0.6596, 0.6347], ["O", 0.8684, 0.2194, 0.6868], ["O", 0.1389, 0.83, 0.849], ["Sc", 0.5565, 0.8243, 0.8822], ["O", 0.1588, 0.8285, 0.6341], ["Zr", 0.52, 0.8817, 0.7724], ["O", 0.3589, 0.1918, 0.7309], ["Zr", 0.4063, 0.8448, 0.6637], ["O", 0.073, 0.8366, 0.7481], ["O", 0.0033, 0.506, 0.6325], ["O", 0.8384, 0.8401, 0.8522], ["Zr", 0.8375, 0.4946, 0.9323], ["O", 0.2418, 0.912, 0.91], ["O", 0.0644, 0.0363, 0.9054], ["Sc", 0.0096, 0.1957, 0.6603], ["O", 0.7331, 0.054, 0.8648], ["O", 0.3998, 0.4629, 0.7399], ["O", 0.7945, 0.8328, 0.6848], ["O", 0.1465, 0.1627, 0.7682], ["O", 0.2411, 0.0381, 0.8078], ["Sc", 0.06, 0.8887, 0.9341], ["O", 0.1725, 0.3342, 0.6334], ["Sc", 0.6922, 0.0017, 0.9423], ["Sc", 0.2417, 0.0289, 0.7638], ["O", 0.3767, 0.8022, 0.8598], ["O", 0.5408, 0.1409, 0.8415], ["O", 0.3529, 0.3337, 0.8518], ["O", 0.2397, 0.6173, 0.7471], ["O", 0.8568, 0.9728, 0.7346], ["Sc", 0.9133, 0.8327, 0.7175], ["O", 0.2252, 0.4679, 0.8095], ["O", 0.1773, 0.3664, 0.9639], ["O", 0.4162, 0.9887, 0.7533], ["O", 0.6586, 0.8296, 0.9664], ["O", 0.3265, 0.1794, 0.635], ["Sc", 0.1125, 0.6906, 0.7243], ["O", 0.6607, 0.3501, 0.9629], ["O", 0.2351, 0.6414, 0.9137], ["O", 0.1759, 0.8384, 0.9649], ["O", 0.8168, 0.3485, 0.8204], ["O", 0.4957, 0.6451, 0.9102], ["Sc", 0.653, 0.6786, 0.6579], ["Sc", 0.4777, 0.1021, 0.7158], ["Sc", 0.2478, 0.1722, 0.8848], ["O", 0.4606, 0.2158, 0.8978], ["Sc", 0.9823, 0.6378, 0.6585], ["O", 0.1398, 0.1405, 0.6868], ["Sc", 0.9292, 0.1108, 0.7672], ["Sc", 0.6897, 0.9165, 0.7049], ["O", 0.3388, 0.6952, 0.632], ["Sc", 0.6979, 0.1768, 0.6562], ["Sc", 0.5756, 0.4453, 0.7256]]}, "structure_after_r2scan": {"lattice_angstrom": [[9.228, 5.328, 0.0], [-9.228, 5.328, 0.0], [0.0, 0.0, 45.92]], "sites_fractional": [["Si", 0.0011, 0.5003, 0.5968], ["Si", 0.1658, 0.8314, 0.5971], ["Si", 0.0018, 0.0026, 0.5979], ["Si", 0.1687, 0.3353, 0.5968], ["Si", 0.335, 0.6719, 0.5967], ["Si", 0.3341, 0.1698, 0.5982], ["Si", 0.4992, 0.5015, 0.5958], ["Si", 0.6671, 0.8337, 0.5965], ["Si", 0.5049, 0.0021, 0.5962], ["Si", 0.6694, 0.3333, 0.5983], ["Si", 0.8317, 0.6645, 0.5979], ["Si", 0.8363, 0.1661, 0.5951], ["C", 0.1669, 0.6676, 0.5829], ["C", 0.3342, 0.0013, 0.5848], ["C", 0.1682, 0.168, 0.5834], ["C", 0.3331, 0.5027, 0.5833], ["C", 0.5019, 0.8354, 0.5825], ["C", 0.5015, 0.3337, 0.5842], ["C", 0.6676, 0.6664, 0.5831], ["C", 0.8355, 0.9994, 0.583], ["C", 0.6695, 0.1683, 0.5828], ["C", 0.8335, 0.5001, 0.5836], ["C", 0.9995, 0.8337, 0.5845], ["C", 0.0023, 0.3345, 0.5831], ["Si", 0.1665, 0.6669, 0.542], ["Si", 0.3332, 0.0002, 0.5426], ["Si", 0.1669, 0.1668, 0.5423], ["Si", 0.3329, 0.5005, 0.5421], ["Si", 0.5003, 0.8336, 0.5418], ["Si", 0.5003, 0.3331, 0.5425], ["Si", 0.667, 0.6664, 0.5421], ["Si", 0.8338, 0.9996, 0.542], ["Si", 0.6672, 0.1671, 0.5419], ["Si", 0.8329, 0.4999, 0.5424], ["Si", 0.9996, 0.8332, 0.5426], ["Si", 0.0006, 0.3337, 0.5419], ["C", 0.1667, 0.5, 0.5284], ["C", 0.3333, 0.8333, 0.5284], ["C", 0.1667, 1.0, 0.5284], ["C", 0.3333, 0.3333, 0.5284], ["C", 0.5, 0.6667, 0.5284], ["C", 0.5, 0.1667, 0.5284], ["C", 0.6667, 0.5, 0.5284], ["C", 0.8333, 0.8333, 0.5284], ["C", 0.6667, 1.0, 0.5284], ["C", 0.8333, 0.3333, 0.5284], ["C", 0.0, 0.6667, 0.5284], ["C", 0.0, 0.1667, 0.5284], ["Si", 0.1667, 0.5, 0.4871], ["Si", 0.3333, 0.8333, 0.4871], ["Si", 0.1667, 1.0, 0.4871], ["Si", 0.3333, 0.3333, 0.4871], ["Si", 0.5, 0.6667, 0.4871], ["Si", 0.5, 0.1667, 0.4871], ["Si", 0.6667, 0.5, 0.4871], ["Si", 0.8333, 0.8333, 0.4871], ["Si", 0.6667, 1.0, 0.4871], ["Si", 0.8333, 0.3333, 0.4871], ["Si", 0.0, 0.6667, 0.4871], ["Si", 0.0, 0.1667, 0.4871], ["C", 0.1667, 0.6667, 0.4734], ["C", 0.3333, 0.0, 0.4734], ["C", 0.1667, 0.1667, 0.4734], ["C", 0.3333, 0.5, 0.4734], ["C", 0.5, 0.8333, 0.4734], ["C", 0.5, 0.3333, 0.4734], ["C", 0.6667, 0.6667, 0.4734], ["C", 0.8333, 0.0, 0.4734], ["C", 0.6667, 0.1667, 0.4734], ["C", 0.8333, 0.5, 0.4734], ["C", 0.0, 0.8333, 0.4734], ["C", 0.0, 0.3333, 0.4734], ["Si", 0.1667, 0.6667, 0.4323], ["Si", 0.3333, 0.0, 0.4323], ["Si", 0.1667, 0.1667, 0.4323], ["Si", 0.3333, 0.5, 0.4323], ["Si", 0.5, 0.8333, 0.4323], ["Si", 0.5, 0.3333, 0.4323], ["Si", 0.6667, 0.6667, 0.4323], ["Si", 0.8333, 0.0, 0.4323], ["Si", 0.6667, 0.1667, 0.4323], ["Si", 0.8333, 0.5, 0.4323], ["Si", 0.0, 0.8333, 0.4323], ["Si", 0.0, 0.3333, 0.4323], ["C", 1.0, 0.5, 0.4187], ["C", 0.1667, 0.8333, 0.4187], ["C", 0.0, 0.0, 0.4187], ["C", 0.1667, 0.3333, 0.4187], ["C", 0.3333, 0.6667, 0.4187], ["C", 0.3333, 0.1667, 0.4187], ["C", 0.5, 0.5, 0.4187], ["C", 0.6667, 0.8333, 0.4187], ["C", 0.5, 1.0, 0.4187], ["C", 0.6667, 0.3333, 0.4187], ["C", 0.8333, 0.6667, 0.4187], ["C", 0.8333, 0.1667, 0.4187], ["Si", 1.0, 0.5, 0.3775], ["Si", 0.1667, 0.8333, 0.3775], ["Si", 0.0, 0.0, 0.3775], ["Si", 0.1667, 0.3333, 0.3775], ["Si", 0.3333, 0.6667, 0.3775], ["Si", 0.3333, 0.1667, 0.3775], ["Si", 0.5, 0.5, 0.3775], ["Si", 0.6667, 0.8333, 0.3775], ["Si", 0.5, 1.0, 0.3775], ["Si", 0.6667, 0.3333, 0.3775], ["Si", 0.8333, 0.6667, 0.3775], ["Si", 0.8333, 0.1667, 0.3775], ["C", 0.1667, 0.6667, 0.3637], ["C", 0.3333, 0.0, 0.3637], ["C", 0.1667, 0.1667, 0.3637], ["C", 0.3333, 0.5, 0.3637], ["C", 0.5, 0.8333, 0.3637], ["C", 0.5, 0.3333, 0.3637], ["C", 0.6667, 0.6667, 0.3637], ["C", 0.8333, 0.0, 0.3637], ["C", 0.6667, 0.1667, 0.3637], ["C", 0.8333, 0.5, 0.3637], ["C", 0.0, 0.8333, 0.3637], ["C", 0.0, 0.3333, 0.3637], ["H", 0.1667, 0.6667, 0.3404], ["H", 0.3333, 0.0, 0.3404], ["H", 0.1667, 0.1667, 0.3404], ["H", 0.3333, 0.5, 0.3404], ["H", 0.5, 0.8333, 0.3404], ["H", 0.5, 0.3333, 0.3404], ["H", 0.6667, 0.6667, 0.3404], ["H", 0.8333, 0.0, 0.3404], ["H", 0.6667, 0.1667, 0.3404], ["H", 0.8333, 0.5, 0.3404], ["H", 0.0, 0.8333, 0.3404], ["H", 0.0, 0.3333, 0.3404], ["Si", 0.9954, 0.498, 0.9987], ["Si", 0.1665, 0.8324, 0.0007], ["Si", 0.9978, 0.9961, 0.9987], ["Si", 0.165, 0.3349, 0.9991], ["Si", 0.3342, 0.6676, 0.0014], ["Si", 0.3304, 0.1643, 0.9993], ["Si", 0.496, 0.4999, 0.9997], ["Si", 0.665, 0.8322, 0.0021], ["Si", 0.5011, 0.9995, 0.0007], ["Si", 0.664, 0.3344, 0.9992], ["Si", 0.8326, 0.666, 0.999], ["Si", 0.8336, 0.1669, 0.9997], ["C", 0.1645, 0.6641, 0.0132], ["C", 0.3335, 0.9997, 0.0136], ["C", 0.1642, 0.1663, 0.0124], ["C", 0.3322, 0.5, 0.0138], ["C", 0.4994, 0.8332, 0.0149], ["C", 0.4974, 0.3334, 0.0129], ["C", 0.6654, 0.6645, 0.0132], ["C", 0.8331, 0.9996, 0.0136], ["C", 0.6664, 0.1686, 0.0131], ["C", 0.8309, 0.4997, 0.0131], ["C", 0.9988, 0.8307, 0.0134], ["C", 0.9989, 0.3338, 0.013], ["Si", 0.1658, 0.6657, 0.0546], ["Si", 0.3334, 0.0001, 0.0547], ["Si", 0.166, 0.1666, 0.0541], ["Si", 0.3331, 0.4997, 0.0549], ["Si", 0.4998, 0.8334, 0.0554], ["Si", 0.4995, 0.3334, 0.0544], ["Si", 0.6666, 0.6658, 0.0548], ["Si", 0.8338, 0.0003, 0.0547], ["Si", 0.6666, 0.1673, 0.0545], ["Si", 0.8329, 0.5, 0.0545], ["Si", 0.9995, 0.8325, 0.0546], ["Si", 0.9998, 0.3334, 0.0544], ["C", 0.1667, 0.5, 0.0684], ["C", 0.3333, 0.8333, 0.0684], ["C", 0.1667, 1.0, 0.0684], ["C", 0.3333, 0.3333, 0.0684], ["C", 0.5, 0.6667, 0.0684], ["C", 0.5, 0.1667, 0.0684], ["C", 0.6667, 0.5, 0.0684], ["C", 0.8333, 0.8333, 0.0684], ["C", 0.6667, 1.0, 0.0684], ["C", 0.8333, 0.3333, 0.0684], ["C", 0.0, 0.6667, 0.0684], ["C", 0.0, 0.1667, 0.0684], ["Si", 0.1667, 0.5, 0.1097], ["Si", 0.3333, 0.8333, 0.1097], ["Si", 0.1667, 1.0, 0.1097], ["Si", 0.3333, 0.3333, 0.1097], ["Si", 0.5, 0.6667, 0.1097], ["Si", 0.5, 0.1667, 0.1097], ["Si", 0.6667, 0.5, 0.1097], ["Si", 0.8333, 0.8333, 0.1097], ["Si", 0.6667, 1.0, 0.1097], ["Si", 0.8333, 0.3333, 0.1097], ["Si", 0.0, 0.6667, 0.1097], ["Si", 0.0, 0.1667, 0.1097], ["C", 0.1667, 0.6667, 0.1234], ["C", 0.3333, 0.0, 0.1234], ["C", 0.1667, 0.1667, 0.1234], ["C", 0.3333, 0.5, 0.1234], ["C", 0.5, 0.8333, 0.1234], ["C", 0.5, 0.3333, 0.1234], ["C", 0.6667, 0.6667, 0.1234], ["C", 0.8333, 0.0, 0.1234], ["C", 0.6667, 0.1667, 0.1234], ["C", 0.8333, 0.5, 0.1234], ["C", 0.0, 0.8333, 0.1234], ["C", 0.0, 0.3333, 0.1234], ["Si", 0.1667, 0.6667, 0.1645], ["Si", 0.3333, 0.0, 0.1645], ["Si", 0.1667, 0.1667, 0.1645], ["Si", 0.3333, 0.5, 0.1645], ["Si", 0.5, 0.8333, 0.1645], ["Si", 0.5, 0.3333, 0.1645], ["Si", 0.6667, 0.6667, 0.1645], ["Si", 0.8333, 0.0, 0.1645], ["Si", 0.6667, 0.1667, 0.1645], ["Si", 0.8333, 0.5, 0.1645], ["Si", 0.0, 0.8333, 0.1645], ["Si", 0.0, 0.3333, 0.1645], ["C", 1.0, 0.5, 0.1781], ["C", 0.1667, 0.8333, 0.1781], ["C", 0.0, 0.0, 0.1781], ["C", 0.1667, 0.3333, 0.1781], ["C", 0.3333, 0.6667, 0.1781], ["C", 0.3333, 0.1667, 0.1781], ["C", 0.5, 0.5, 0.1781], ["C", 0.6667, 0.8333, 0.1781], ["C", 0.5, 1.0, 0.1781], ["C", 0.6667, 0.3333, 0.1781], ["C", 0.8333, 0.6667, 0.1781], ["C", 0.8333, 0.1667, 0.1781], ["Si", 1.0, 0.5, 0.2193], ["Si", 0.1667, 0.8333, 0.2193], ["Si", 0.0, 0.0, 0.2193], ["Si", 0.1667, 0.3333, 0.2193], ["Si", 0.3333, 0.6667, 0.2193], ["Si", 0.3333, 0.1667, 0.2193], ["Si", 0.5, 0.5, 0.2193], ["Si", 0.6667, 0.8333, 0.2193], ["Si", 0.5, 1.0, 0.2193], ["Si", 0.6667, 0.3333, 0.2193], ["Si", 0.8333, 0.6667, 0.2193], ["Si", 0.8333, 0.1667, 0.2193], ["C", 0.1667, 0.6667, 0.2331], ["C", 0.3333, 0.0, 0.2331], ["C", 0.1667, 0.1667, 0.2331], ["C", 0.3333, 0.5, 0.2331], ["C", 0.5, 0.8333, 0.2331], ["C", 0.5, 0.3333, 0.2331], ["C", 0.6667, 0.6667, 0.2331], ["C", 0.8333, 0.0, 0.2331], ["C", 0.6667, 0.1667, 0.2331], ["C", 0.8333, 0.5, 0.2331], ["C", 0.0, 0.8333, 0.2331], ["C", 0.0, 0.3333, 0.2331], ["H", 0.1667, 0.6667, 0.2564], ["H", 0.3333, 0.0, 0.2564], ["H", 0.1667, 0.1667, 0.2564], ["H", 0.3333, 0.5, 0.2564], ["H", 0.5, 0.8333, 0.2564], ["H", 0.5, 0.3333, 0.2564], ["H", 0.6667, 0.6667, 0.2564], ["H", 0.8333, 0.0, 0.2564], ["H", 0.6667, 0.1667, 0.2564], ["H", 0.8333, 0.5, 0.2564], ["H", 0.0, 0.8333, 0.2564], ["H", 0.0, 0.3333, 0.2564], ["O", 0.844, 0.1635, 0.6311], ["O", 0.7632, 0.6213, 0.7345], ["O", 0.9741, 0.1824, 0.809], ["O", 0.9656, 0.5178, 0.7568], ["O", 0.6482, 0.5025, 0.9155], ["O", 0.328, 0.3539, 0.9103], ["Sc", 0.3488, 0.3607, 0.6598], ["Sc", 0.4767, 0.3155, 0.9386], ["O", 0.3466, 0.0032, 0.6805], ["Sc", 0.2216, 0.2706, 0.7271], ["O", 0.662, 0.2946, 0.719], ["O", 0.8255, 0.6622, 0.9622], ["Sc", 0.8965, 0.9916, 0.8783], ["O", 0.0502, 0.8124, 0.6882], ["O", 0.3434, 0.6755, 0.9652], ["O", 0.6646, 0.497, 0.8515], ["O", 0.8886, 0.774, 0.7991], ["Sc", 0.3365, 0.8415, 0.9397], ["O", 0.0189, 0.2967, 0.7449], ["Sc", 0.8552, 0.6159, 0.7713], ["Zr", 0.1718, 0.9934, 0.6624], ["O", 0.2438, 0.4154, 0.6923], ["O", 0.4921, 0.5041, 0.6315], ["Sc", 0.3389, 0.9302, 0.8314], ["Zr", 0.6057, 0.1479, 0.8853], ["Sc", 0.6363, 0.3486, 0.8229], ["O", 0.7443, 0.8786, 0.9109], ["Zr", 0.3749, 0.606, 0.7135], ["O", 0.6647, 0.8272, 0.6315], ["O", 0.7686, 0.3096, 0.9053], ["Sc", 0.1093, 0.4656, 0.7731], ["O", 0.4891, 0.5043, 0.9627], ["O", 0.5874, 0.0149, 0.689], ["O", 0.5156, 0.7371, 0.6809], ["O", 0.5257, 0.6462, 0.8539], ["O", 0.55, 0.7943, 0.7358], ["O", 0.9657, 0.5319, 0.6968], ["O", 0.7097, 0.0461, 0.7828], ["O", 0.9927, 0.9753, 0.9639], ["Zr", 0.5078, 0.4781, 0.8787], ["Sc", 0.1508, 0.7289, 0.8866], ["Sc", 0.8767, 0.3509, 0.7185], ["O", 0.2706, 0.7182, 0.695], ["O", 0.9758, 0.4952, 0.9631], ["O", 0.5209, 0.0092, 0.6321], ["Zr", 0.2993, 0.5113, 0.9352], ["O", 0.969, 0.6727, 0.9112], ["Sc", 0.6695, 0.6857, 0.9371], ["O", 0.6669, 0.4956, 0.7928], ["O", 0.828, 0.1596, 0.9643], ["O", 0.5357, 0.9635, 0.9097], ["O", 0.3502, 0.8025, 0.8017], ["O", 0.6744, 0.3207, 0.6338], ["Sc", 0.3808, 0.6548, 0.8248], ["Sc", 0.0303, 0.9, 0.8292], ["O", 0.5081, 0.9866, 0.9649], ["O", 0.0148, 0.0172, 0.6342], ["Sc", 0.7801, 0.1446, 0.8227], ["Sc", 0.1862, 0.2467, 0.8169], ["O", 0.3372, 0.1653, 0.9638], ["Sc", 0.6936, 0.6735, 0.8217], ["O", 0.5312, 0.4791, 0.6868], ["O", 0.0901, 0.0967, 0.8506], ["O", 0.5593, 0.7364, 0.7999], ["O", 0.8264, 0.6577, 0.6344], ["O", 0.8671, 0.2103, 0.687], ["O", 0.1367, 0.8184, 0.849], ["Sc", 0.5552, 0.8147, 0.8822], ["O", 0.1574, 0.8265, 0.6338], ["Zr", 0.5188, 0.8715, 0.7721], ["O", 0.3609, 0.1889, 0.7309], ["Zr", 0.4095, 0.8422, 0.6632], ["O", 0.0741, 0.8291, 0.7479], ["O", 0.0029, 0.5047, 0.6321], ["O", 0.8361, 0.832, 0.8513], ["Zr", 0.8354, 0.4869, 0.933], ["O", 0.2392, 0.9045, 0.9097], ["O", 0.0631, 0.0266, 0.9048], ["Sc", 0.0085, 0.1912, 0.6594], ["O", 0.7335, 0.047, 0.8645], ["O", 0.3969, 0.4571, 0.74], ["O", 0.7943, 0.8227, 0.6852], ["O", 0.1481, 0.1559, 0.7689], ["O", 0.2395, 0.0245, 0.8075], ["Sc", 0.0573, 0.8817, 0.9346], ["O", 0.1713, 0.3321, 0.6331], ["Sc", 0.6917, 0.9971, 0.9423], ["Sc", 0.2414, 0.0207, 0.7635], ["O", 0.3775, 0.7923, 0.8592], ["O", 0.5357, 0.1281, 0.8417], ["O", 0.3529, 0.3237, 0.8513], ["O", 0.2467, 0.6183, 0.747], ["O", 0.8631, 0.9691, 0.7341], ["Sc", 0.9096, 0.8193, 0.7183], ["O", 0.2268, 0.4584, 0.8089], ["O", 0.1758, 0.3603, 0.9637], ["O", 0.4165, 0.9814, 0.7531], ["O", 0.658, 0.826, 0.9661], ["O", 0.3251, 0.1751, 0.6346], ["Sc", 0.1162, 0.6869, 0.7238], ["O", 0.6591, 0.3469, 0.963], ["O", 0.2339, 0.6344, 0.9134], ["O", 0.1753, 0.8343, 0.9648], ["O", 0.8086, 0.3365, 0.8202], ["O", 0.4941, 0.6377, 0.91], ["Sc", 0.6526, 0.6733, 0.6573], ["Sc", 0.4782, 0.0961, 0.7156], ["Sc", 0.2469, 0.1633, 0.8849], ["O", 0.4601, 0.2099, 0.8976], ["Sc", 0.9832, 0.6359, 0.6579], ["O", 0.1503, 0.1469, 0.6853], ["Sc", 0.9319, 0.1061, 0.7668], ["Sc", 0.6954, 0.9152, 0.7043], ["O", 0.3388, 0.6937, 0.6318], ["Sc", 0.6972, 0.1757, 0.6561], ["Sc", 0.5703, 0.4336, 0.7256]]}, "definitions": "The barrier for holes is the channel's valence edge less the insulator's, and that for electrons is the insulator's conduction edge less the channel's. By our own rule, the glass's valence edge passes over one filled level for every 20 anions, which in oxides usually puts it 0.2 to 0.7 eV under the highest, and with nitrogen can put it further. Its conduction edge passes over up to as many empty levels that are spread over fewer than ten atoms.", "run_times": ["r²SCAN and HSE06 on the channel's crystal (8 atoms): 8 s on 16 vCPUs (Intel Xeon).", "melt, quench and vibrations of the glass with PET-MAD, 6 runs (104 atoms): 4,457 to 4,699 s each on 4 vCPUs (AMD EPYC).", "r²SCAN relaxation of the glass in the DFT code, 6 runs (104 atoms): 127 to 470 s each on 16 vCPUs (AMD EPYC, Intel Xeon).", "levels of the glass in the DFT code, once with HSE06 and twice with dielectric-dependent PBE0, 6 runs (104 atoms): 220 to 714 s each on 16 vCPUs (AMD EPYC, Intel Xeon).", "melt and quench of the insulator on the channel with PET-MAD, 10 runs (284 atoms): 745 to 1,424 s each on 16 vCPUs (AMD EPYC, Intel Xeon).", "r²SCAN relaxation of the stack in the DFT code, 10 runs (380 atoms): 248 to 356 s each on 16 vCPUs (AMD EPYC, Intel Xeon)."]}